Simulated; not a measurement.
{"formula": "Ta5Sn2Si", "space_group": "I4/mcm", "property": "Mössbauer parameters", "of": {"nucleus": "119Sn"}, "method": {"name": "r²SCAN", "program": "dft", "known_error": "In our tests its isomer shifts missed 27 measured ones by 0.12 mm/s on average, and its splittings were typically a quarter off, and too large for tin(II)."}, "notes": ["The parameters are for atoms at rest. Velocities are for the γ ray of 23.87 keV. The splitting has the sign of eQVzz, for the excited level's tabulated quadrupole moment Q of −132 mb (Stone, IAEA, INDC(NDS)-0833, 2021).", "The isomer shift is against CaSnO₃ or SnO₂, from the density at the nucleus by a straight line that is fitted to the measured shifts of 27 sites. How well it ranks similar crystals hasn't been tested.", "Spin–orbit coupling is left out, which can move the gradients at and beside Ta and Sn. In our tests it moved some heavy elements' by next to nothing, and Bi's in Bi₂Se₃ by over half.", "The remaining notes are on the crystal's structure and ground state.", "r²SCAN puts grey tin, the reference for Sn, about 0.1 eV per atom too far below white tin, the metal (against the real difference in Mehl et al., arXiv:2010.07168). So a metal's formation energy can be about 0.1 eV too high for each Sn atom, as our fit to measured intermetallics also finds, with a wide scatter. That changes its energy above the hull only where elemental Sn is a competing phase."], "structure": {"cell": {"a": 10.528, "c": 5.15}, "sites": [["Ta", "4b", 0, 0.5, 0.25], ["Ta", "16k", 0.0691, 0.2122, 0], ["Sn", "8h", 0.1695, 0.6695, 0], ["Si", "4a", 0, 0, 0.25]], "relaxed_in": "r²SCAN", "starting_structure": "a guess, made by putting other elements into another crystal's structure, and relaxing or resizing it with learned potentials"}, "values": {"sites": {"Sn": {"isomer_shift_mm_per_s": 1.45, "quadrupole_splitting_mm_per_s": -1.16, "Vzz_1e21_V_per_m2": 13.7, "asymmetry": 0.34, "Vzz_axis": "along c"}}}, "ground_state": {"method": "r²SCAN", "program": "dft", "energy_above_hull_meV_per_atom": 50, "magnetic_order": "none"}, "notes_on_the_results": {"notes": ["By Löwdin's projections, Sn's valence shell holds 1.24 s and 3.07 p electrons, of which the p orbital along the axis of Vzz holds 0.97 electrons, and the two across it 1.05 each on average. These counts move charge from anions to cations, so they compare only between sites with like neighbours, and to about 0.03 electron. In our tests an imbalance of under 0.2 electron followed the gradient poorly. In a few test crystals an s electron was worth about +3.6 mm/s of shift, and a p electron −0.4."]}, "run_times": {"this_property": ["r²SCAN single point with electric field gradients (16 atoms, 648 k-points): 20 s on 16 vCPUs (Intel Xeon).", "r²SCAN single point with electric field gradients (16 atoms, 320 k-points): 15 s on 4 vCPUs (AMD EPYC).", "r²SCAN single point (16 atoms, 320 k-points): 23 s on 4 vCPUs (AMD EPYC).", "Together these used 7.9 vCPU-minutes."]}}